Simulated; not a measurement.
{"formula": "Ba2MgAu3As4", "space_group": "P-4m2", "property": "Mössbauer parameters", "of": {"nucleus": "197Au"}, "method": {"name": "r²SCAN", "program": "dft", "known_error": "Those of linear gold(I) were 11 to 38% too small, and those of square-planar gold(III) up to 1.9 mm/s off, most of all where the measured one is near zero."}, "notes": ["Spin–orbit coupling is left out, which can move the gradients at and beside Au. In our tests it moved some heavy elements' by next to nothing, and Bi's in Bi₂Se₃ by over half."], "caution": "Some of these results are doubtful; see the notes after them.", "values": {"sites": {"Au1": {"isomer_shift_mm_per_s": null, "quadrupole_splitting_mm_per_s": 0.04, "Vzz_1e21_V_per_m2": 0.41, "asymmetry": 0, "Vzz_axis": "along c"}, "Au2": {"isomer_shift_mm_per_s": null, "quadrupole_splitting_mm_per_s": -0.5, "Vzz_1e21_V_per_m2": -4.69, "asymmetry": 0.07, "Vzz_axis": "along c (towards a neighbouring As)"}}}, "structure": {"cell": {"a": 4.653, "c": 10.845}, "sites": [["Ba", "2g", 0, 0.5, 0.2606], ["Mg", "1a", 0, 0, 0], ["Au", "1b", 0.5, 0.5, 0], ["Au", "2g", 0, 0.5, 0.6181], ["As", "1c", 0.5, 0.5, 0.5], ["As", "1d", 0, 0, 0.5], ["As", "2g", 0, 0.5, 0.8639]], "relaxed_in": "r²SCAN", "starting_structure": "a calculated one from the Alexandria database"}, "ground_state": {"method": "r²SCAN", "program": "dft", "energy_above_hull_meV_per_atom": 66, "magnetic_order": "none"}, "notes_on_the_results": {"notes": ["The parameters are for atoms at rest. Velocities are for the γ ray of 77.3 keV. The splitting has the sign of eQVzz, for the ground level's tabulated quadrupole moment Q of +547 mb (Stone, IAEA, INDC(NDS)-0833, 2021). A site's number counts its element's sites in the structure's order.", "At Au1 the isomer shift comes out as +0.45 mm/s.", "At Au2 the isomer shift comes out as +1.72 mm/s.", "At Au2, a coarser mesh of k-points changes the quadrupole splitting by 0.03 mm/s.", "By Löwdin's projections in the DFT code, Au1's d orbitals hold 9.73 electrons, and dxy + dx²−y² − (dxz + dyz)/2 − dz² is +0.01, with z along the axis of Vzz; Au2's d orbitals hold 9.59 electrons, and dxy + dx²−y² − (dxz + dyz)/2 − dz² is −0.04, with z along the axis of Vzz. These counts move charge from anions to cations, so they compare only between sites with like neighbours, and to about 0.03 electron. A positive imbalance makes Vzz more positive, but uneven p orbitals, which aren't counted, often outweigh it.", "The isomer shift is against a source in Pt, from the density at the nucleus by a straight line that is fitted to the measured shifts of 12 sites. It misses those by nearly a fifth of their range, so the shift isn't given as a value."]}, "run_times": {"this_property": ["r²SCAN single point with electric field gradients (10 atoms, 1,620 k-points): 2.5 min on 4 vCPUs (Intel Xeon).", "r²SCAN single point with electric field gradients on a coarser k-mesh as a check (10 atoms, 784 k-points): 2.4 min on 4 vCPUs (Intel Xeon).", "r²SCAN single point (10 atoms, 384 k-points): 45 s on 4 vCPUs (AMD EPYC).", "Together these used 22 vCPU-minutes."]}}